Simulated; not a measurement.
{"subject": "Diffusion of one Au adatom on monolayer 1T-SnS₂", "series": ["Adatoms on monolayer 1T-SnS₂, in which the adatom changes", "Au adatoms on free-standing monolayers, in which the monolayer changes"], "substrate": "The cell has Sn₁₆S₃₂ and one adatom, in 14.62 × 14.62 Å at 60°, and is 18.4 Å high. The sheet is free-standing, with no atom held, and its unstrained r²SCAN+rVV10 lattice constant is 3.655 Å. The clean slab was relaxed in each semilocal method, also from one random shake, which found nothing lower by over 0.02 eV.", "method": {"r²SCAN+rVV10": "Plane-wave PAW in the DFT code, with a cutoff of 450 eV (the middle of a smooth one), 2 × 2 k-points centred on Γ, Gaussian smearing of 0.01 eV extrapolated to zero, and a dipole correction. Spin is collinear, with a free moment. Each site and saddle is converged to 0.03 eV/Å on DFT's own forces, and each saddle's DFT curvature along its path is negative or nearly zero, unless a doubt says otherwise. Forces had an SCF tolerance of 1e-6 eV an atom, which is looser than the default. Each energy had the default, and the program's search for lower electronic states.", "rev-vdW-DF2": "Converged in the same way at its own lattice constant (+0.8%), with a cutoff of 420 eV. Its points began at r²SCAN+rVV10's, and it had no search of its own for other sites or paths.", "PBEsol": "Converged in the same way at its own lattice constant (-0.3%), with a cutoff of 420 eV. Its points began at r²SCAN+rVV10's, and it had no search of its own for other sites or paths.", "HSE06+D3(BJ)": "Single points on r²SCAN+rVV10's structures, at 420 eV, with the search for lower electronic states. D3 has its published weights, under which its coefficients can jump along a path, so the barriers are HSE06's without it. Only each route's highest saddle was repeated.", "search": "The learned potential PET-MAD-S v1.6.0 and then PET-OMat-S v1.0.0, corrected to this case's 23 r²SCAN+rVV10 points, proposed the structures. From 8 unlike places it found 2 sites and traced 3 paths between sites. Exchange with the surface's atoms isn't covered. Every energy here is DFT's, but which sites a saddle joins, and the stability of each point in other directions, rest on that corrected potential.", "left_out": "The energies have no zero-point or thermal part, and no spin–orbit coupling. The cell is neutral, and the surface has no defects but those named."}, "known_errors": ["Against 87 measured barriers on flat faces, mostly of metals, r²SCAN+rVV10's median error is 26% (0.08 eV), more often too high than too low, which misses our mark of 20%. Between cases that share an adatom or a substrate and differ by over 0.1 eV, it has the right order in 169 of 186 pairs, with a mean error of 47% of the mean difference. The measurements have errors too, and those of different laboratories sometimes differ severalfold. Only 9 of them aren't on metals (Ge(001), Si(001), TiO2(110), graphene), and there the median error is 31% (0.09 eV), or 26% in PBEsol.", "Against 26 measured adsorption energies of metal atoms, nearly all on metals, r²SCAN+rVV10's median error is 26% (0.53 eV; always guessing the measured median gives 15%), and it binds too strongly in 21. That misses our mark of 10%.", "A harder search from other starts, begun on another potential, was made for 10 random cases of this sort. It changed 1 of 8 barriers by over 0.03 eV (+0.03 eV), and 1 more had a value in only one of the searches. Rearranged structures are only met by chance, and it met one over 0.1 eV below the usual search's lowest in none of those cases. In one its lowest site was 0.4 eV (15%) higher.", "In 5 random cases on sheets, a wider cell changed barriers by a mean of 0.01 eV (2% of their mean size) and at most 0.02 eV, and adsorption energies by a mean of 0.03 eV (1% of their mean size) and at most 0.08 eV. In 1 case the larger cell gave no barrier."], "meanings": "An adsorption energy is from the clean slab and the free atom, and is negative where the atom binds. A barrier for hopping is the highest saddle on the lowest route that was found from the adatom's lowest site to a copy of it, less that site's energy. A structure counts as rearranged, and not as a site, if an atom of the slab has left its place, or if the adatom lies over 2 Å below where it would touch the slab from above (by covalent radii).", "doubts": ["Some of these results are doubtful; see the notes after them."], "energies_eV": {"barrier for hopping, in the easiest direction": {"r²SCAN+rVV10": 0.633, "rev-vdW-DF2": 0.609, "PBEsol": 0.643, "HSE06": 0.509}, "adsorption energy": {"r²SCAN+rVV10": -1.916, "rev-vdW-DF2": -1.986, "PBEsol": -2.32, "HSE06+D3(BJ)": -1.601}}, "agreement_between_methods": ["The barrier for hopping spans 0.134 eV among these 4 methods, or 22% of their mean size.", "The adsorption energy spans 0.719 eV among these 4 methods, or 37% of their mean size.", "They agree on the sign of each energy that more than one of them gives."], "rates_per_second": {"about": "At 25, 100, 250 and 400 °C, for crossing one copy of that saddle from the site that its barrier counts from, by transition-state theory with no tunnelling or recrossing. Every method takes r²SCAN+rVV10's prefactors, which treat the adatom alone, on a held slab, as a quantum harmonic oscillator. The prefactors haven't been checked against measurements, and an error of 0.1 eV in a barrier changes a rate 49-fold at 25 °C and 5.6-fold at 400 °C.", "hopping, in the easiest direction": {"prefactor": "6.2e12, 6.1e12, 6.1e12, 6.1e12 (from vibrations of 2.1, 2.9 and 5.0 THz at the site, and 1.5 and 3.3 THz across the saddle)", "r²SCAN+rVV10": "1.2e2, 1.7e4, 4.8e6, 1.1e8", "rev-vdW-DF2": "3.1e2, 3.6e4, 8.3e6, 1.7e8", "PBEsol": "8.4e1, 1.3e4, 3.9e6, 9.3e7", "HSE06": "1.5e4, 8.2e5, 7.6e7, 9.4e8", "fastest_over_slowest": "1.8e2, 65, 20, 10"}}, "routes_in_r²SCAN+rVV10": {"barrier for hopping, in the easiest direction": "Routes of this height span the whole plane. On the corrected potential one of them has 3 moves, of 1.5, 1.5 and 1.5 Å, and advances by (3.7, 0.0) Å."}, "sites_and_saddles_in_r²SCAN+rVV10": {"lowest site": {"place": "0.9 Å from the site above Sn", "nearest_neighbours_A": "2 S at 2.28, 1 Sn at 2.67", "height_over_the_clean_slab's_outermost_atom_A": 0.52, "most_displaced_atom_of_the_slab": "S, by 0.57 Å", "adatom's_Bader_charge_e": 0.08, "adatom's_Hirshfeld_moment_muB": 0.0, "atoms_around_the_adatom_A": "Au 0.00 0.00 0.00; S -0.80 -2.13 -0.17; S 1.44 1.76 -0.18; Sn -0.91 0.53 -2.45; S -2.60 1.50 -0.71; S 2.93 -1.69 -0.41; Sn 1.08 -2.80 -1.81; Sn 2.96 0.46 -1.81; S 1.12 -0.65 -3.31"}, "saddle of the hop": {"energy_over_the_lowest_site_eV": 0.633, "place": "0.8 Å from the site above a chalcogen of the lower plane", "nearest_neighbours_A": "2 S at 2.34, 1 Sn at 3.05", "height_over_the_clean_slab's_outermost_atom_A": 1.24, "most_displaced_atom_of_the_slab": "S, by 0.24 Å", "adatom's_Bader_charge_e": 0.2, "adatom's_Hirshfeld_moment_muB": 0.0, "adatom's_rough_share_of_the_motion_along_the_path": 0.54, "atoms_around_the_adatom_A": "Au 0.00 0.00 0.00; S 0.85 1.86 -1.14; S -1.19 -1.66 -1.15; Sn -1.16 0.67 -2.74; S 2.51 -1.45 -1.15; S -2.95 1.70 -1.24; Sn 2.57 0.67 -2.63; Sn 0.71 -2.55 -2.63; S 0.71 -0.41 -4.06"}, "other site 1": {"energy_over_the_lowest_site_eV": 0.389, "place": "the site above a chalcogen of the lower plane", "nearest_neighbours_A": "3 S at 2.51", "height_over_the_clean_slab's_outermost_atom_A": 1.39, "most_displaced_atom_of_the_slab": "Sn, by 0.05 Å", "adatom's_Bader_charge_e": 0.22, "adatom's_Hirshfeld_moment_muB": 0.11, "cell's_moment_muB": 0.5, "atoms_around_the_adatom_A": "Au 0.00 0.00 0.00; S 1.82 -1.05 -1.37; S 0.00 2.10 -1.37; S -1.82 -1.05 -1.37; Sn -1.86 1.07 -2.90; Sn 1.85 1.07 -2.90; Sn 0.00 -2.14 -2.90"}}, "clean_surface": {"band_edges_on_a_Γ_centred_3x3_mesh_from_the_vacuum_eV": {"r²SCAN+rVV10": [-7.12, -5.16], "HSE06+D3(BJ)": [-7.41, -4.94]}, "the_same_at_the_k_points_of_the_adatom's_runs,_which_can_miss_the_edges": {"r²SCAN+rVV10": [-7.12, -5.16], "HSE06+D3(BJ)": [-7.41, -4.94]}}, "free_atom": {"moment_muB": {"r²SCAN+rVV10": 1.0, "rev-vdW-DF2": 1.0, "PBEsol": 1.0, "HSE06+D3(BJ)": 1.0}}, "notes_on_the_results": {"doubts": ["In r²SCAN+rVV10 the lowest site, saddle of the hop and other site 1 have partly filled or nearly touching levels, so the energy and moment there may depend on the cell and the k-mesh, and no polaron was sought.", "For the saddle of the hop, the program warned in HSE06+D3(BJ) that the state's uneven filling of the k-points may be an artefact of exact exchange.", "In HSE06+D3(BJ) the lowest site and saddle of the hop have partly filled or nearly touching levels, so the energy and moment there may depend on the cell and the k-mesh, and no polaron was sought."]}, "run_times": ["r²SCAN+rVV10 scan of a sheet's lattice constant in the DFT code (3 atoms): 14 s on 8 vCPUs (AMD EPYC).", "r²SCAN+rVV10 relaxation of a clean slab (48 atoms): 58 s on 16 vCPUs (AMD EPYC).", "search for sites and paths on the learned potential PET-MAD-S v1.6.0 (49 atoms): 38 s on 8 vCPUs (Intel Xeon).", "r²SCAN+rVV10 single points that steer the search in the DFT code, 5 runs (49 atoms): 36 to 260 s each on 16 vCPUs (AMD EPYC 9755, Intel Xeon, Intel Xeon 6975P-C).", "search for sites and paths on the learned potential PET-OMat-S v1.0.0, corrected to the DFT points so far, 3 runs (49 atoms): 135 to 305 s each on 8 vCPUs (AMD EPYC, Intel Xeon).", "r²SCAN+rVV10 points that settle a minimum, and its search for lower states, in the DFT code, 2 runs (49 atoms): 129 to 488 s each on 16 vCPUs (AMD EPYC, Intel Xeon).", "r²SCAN+rVV10 points that settle a saddle, and its search for lower states, in the DFT code, 2 runs (49 atoms): 374 to 398 s each on 16 vCPUs (AMD EPYC, Intel Xeon).", "r²SCAN+rVV10 single point of a clean slab, with the search for lower states, in the DFT code (48 atoms): 44 s on 16 vCPUs (AMD EPYC).", "r²SCAN+rVV10 states of a free atom in the DFT code (1 atoms): 21 s on 8 vCPUs (AMD EPYC).", "r²SCAN+rVV10 single point of a clean slab, for its band edges, in the DFT code (48 atoms): 8 s on one H200.", "r²SCAN+rVV10 single points for the adatom's vibrations in the DFT code, 2 runs (49 atoms): 164 to 187 s each on 16 vCPUs (Intel Xeon Platinum 8488C).", "rev-vdW-DF2 scan of a sheet's lattice constant in the DFT code (3 atoms): 21 s on 8 vCPUs (AMD EPYC).", "rev-vdW-DF2 relaxation of a clean slab, 2 runs (48 atoms): 14 to 67 s each on 16 vCPUs (AMD EPYC).", "rev-vdW-DF2 single point of a clean slab, with the search for lower states, in the DFT code (48 atoms): 38 s on 16 vCPUs (AMD EPYC).", "rev-vdW-DF2 states of a free atom in the DFT code (1 atoms): 17 s on 8 vCPUs (AMD EPYC).", "rev-vdW-DF2 points that settle a minimum, and its search for lower states, in the DFT code (49 atoms): 242 s on 16 vCPUs (Intel Xeon).", "rev-vdW-DF2 points that settle a saddle, and its search for lower states, in the DFT code (49 atoms): 175 s on 16 vCPUs (AMD EPYC).", "PBEsol scan of a sheet's lattice constant in the DFT code (3 atoms): 15 s on 8 vCPUs (AMD EPYC).", "PBEsol relaxation of a clean slab, 2 runs (48 atoms): 8 to 37 s each on 16 vCPUs (AMD EPYC).", "PBEsol single point of a clean slab, with the search for lower states, in the DFT code (48 atoms): 32 s on 16 vCPUs (AMD EPYC).", "PBEsol states of a free atom in the DFT code (1 atoms): 10 s on 8 vCPUs (AMD EPYC).", "PBEsol points that settle a minimum, and its search for lower states, in the DFT code (49 atoms): 119 s on 16 vCPUs (AMD EPYC).", "PBEsol points that settle a saddle, and its search for lower states, in the DFT code (49 atoms): 185 s on 16 vCPUs (AMD EPYC).", "HSE06+D3(BJ) single point of a clean slab, with the search for lower states, in the DFT code (48 atoms): 22 s on one H200.", "HSE06+D3(BJ) states of a free atom in the DFT code (1 atoms): 19 s on 8 vCPUs (AMD EPYC).", "HSE06+D3(BJ) single point of a clean slab, for its band edges, in the DFT code (48 atoms): 8 s on one H200.", "HSE06+D3(BJ) single points, with the search for lower states, in the DFT code (49 atoms): 43 s on one H100."]}